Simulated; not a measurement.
{"formula": "Ga3Al7", "space_group": "C2/m", "property": "electric field gradients and quadrupole couplings", "method": {"name": "r²SCAN", "program": "dft", "known_error": "In our tests on 74 crystals, 83 quadrupole couplings of various elements lay typically 10% from the measured ones, and within 25% four times in five, though small ones can be far off."}, "notes": ["The gradients are for atoms at rest. Vzz is the tensor's principal value of largest size. A coupling is the size of eQVzz/h, for the isotope's tabulated quadrupole moment Q (Stone, IAEA, INDC(NDS)-0833, 2021). A site's number counts its element's sites in the structure's order."], "caution": "Some of these results are doubtful; see the notes after them.", "values": {"sites": {"Ga1": {"Vzz_1e21_V_per_m2": null}, "Ga2": {"Vzz_1e21_V_per_m2": -1.42, "asymmetry": 0.46, "isotope": "69Ga", "quadrupole_coupling_size_MHz": 5.87, "highest_NQR_line_MHz": 3.04}, "Al1": {"Vzz_1e21_V_per_m2": -0.53, "asymmetry": 0.89, "Vzz_axis": "along b", "isotope": "27Al", "quadrupole_coupling_size_MHz": 1.87, "highest_NQR_line_MHz": 0.503}, "Al2": {"Vzz_1e21_V_per_m2": 0.49, "asymmetry": 0.0, "Vzz_axis": "towards a neighbouring Ga", "isotope": "27Al", "quadrupole_coupling_size_MHz": 1.73, "highest_NQR_line_MHz": 0.52}, "Al3": {"Vzz_1e21_V_per_m2": -0.82, "asymmetry": 0.1, "Vzz_axis": "at 40° to its shortest bond (to Al)", "isotope": "27Al", "quadrupole_coupling_size_MHz": 2.89, "highest_NQR_line_MHz": 0.865}, "Al4": {"Vzz_1e21_V_per_m2": -0.58, "asymmetry": 0.32, "Vzz_axis": "at 78° to its shortest bond (to Ga)", "isotope": "27Al", "quadrupole_coupling_size_MHz": 2.05, "highest_NQR_line_MHz": 0.603}}}, "structure": {"cell": {"a": 14.469, "b": 4.047, "c": 5.688, "beta": 103.04}, "sites": [["Ga", "2a", 0, 0, 0], ["Ga", "4i", 0.1965, 0, 0.6042], ["Al", "2c", 0, 0, 0.5], ["Al", "4i", 0.2009, 0, 0.1036], ["Al", "4i", 0.4003, 0, 0.1975], ["Al", "4i", 0.3992, 0, 0.6984]], "relaxed_in": "r²SCAN", "starting_structure": "a calculated one from the Alexandria database"}, "ground_state": {"method": "r²SCAN", "program": "dft", "energy_above_hull_meV_per_atom": 61, "magnetic_order": "none"}, "notes_on_the_results": {"notes": ["In 10²¹ V/m², Vzz comes out as +0.4 (asymmetry 0.20) at Ga1. That isn't given as a value, since it changes much with the k-points.", "At Al1, a coarser mesh of k-points changes the gradient by 6%.", "By Löwdin's projections, Al1's p orbital along the axis of Vzz holds 0.68 electrons, and the two across it 0.64 each on average; Al3's p orbital along the axis of Vzz holds 0.69 electrons, and the two across it 0.65 each on average; Al4's p orbital along the axis of Vzz holds 0.67 electrons, and the two across it 0.63 each on average. These counts move charge from anions to cations, so they compare only between sites with like neighbours, and to about 0.03 electron. In our tests an imbalance of under 0.2 electron followed the gradient poorly.", "At Ga2, a coarser mesh of k-points may change the gradient by up to a quarter, or by 0.04 × 10²¹ V/m² where it is small.", "Where the asymmetry is near 1, Vzz's sign and axis say little."]}, "run_times": {"this_property": ["r²SCAN single point with electric field gradients, 2 runs (10 atoms): 13 s (1,344 k-points) and 17 s (2,646 k-points) on 16 vCPUs (AMD EPYC).", "r²SCAN single point (10 atoms, 576 k-points): 8 s on 16 vCPUs (AMD EPYC).", "Together these used 10 vCPU-minutes."]}}